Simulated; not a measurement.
{"formula": "Zn3(PO4)2", "space_group": "C2/c", "property": "surface energy and band edges", "of": {"face": "(1 1 -2)", "termination": "Zn, with ZnO2 at 0.39 Å beneath it as cut"}, "method": {"name": "r²SCAN on a slab, with HSE06 for the band edges that are marked so", "program": "dft", "known_error": "In our tests on ten faces, ionisation energies were on average 0.4 eV off in HSE06 and 0.8 in r²SCAN, and up to 1.1 and 1.7 too low (MgO), and seven faces' affinities 0.3 and 0.4 eV off on average, and up to 0.9 and 1.2; the surface energy is untested."}, "notes": ["Those differ slightly, which adds to the error of any difference between the runs, and can by itself fail a check.", "The band edges are the crystal's own, and leave out the face's states in the gap.", "The cut breaks 7.5 Zn–O (1.89 to 1.99 Å) bonds per nm², for the two new faces together.", "The slab is bare and stoichiometric. A learned potential (PET-OMat) chose its cut and starting positions, from which r²SCAN relaxed it, with its middle held. A reconstruction may have been missed.", "The remaining notes are on the crystal's structure and ground state.", "The gap in r²SCAN is typically 20 to 30% too narrow, by our tests."], "values": {"surface_energy_J_per_m2": 0.71, "ionisation_energy_eV": 7.72, "electron_affinity_eV": 3.51, "ionisation_energy_hse06_eV": 8.61, "electron_affinity_hse06_eV": 3.04, "gap_at_face_eV": 3.74, "filled_surface_states_above_valence_top_eV": 0.47, "tensile_surface_stress_averaged_over_directions_N_per_m": -0.2, "outer_atoms_move_out_from_slab_middle_A": {"Zn": -0.6}}, "structure": {"cell": {"a": 8.192, "b": 5.647, "c": 14.971, "beta": 105.07}, "sites": [["Zn", "4e", 0, 0.2479, 0.25], ["Zn", "8f", 0.2323, 0.4456, 0.9323], ["P", "8f", 0.1597, 0.4296, 0.6286], ["O", "8f", 0.0074, 0.4702, 0.3542], ["O", "8f", 0.1191, 0.1942, 0.5779], ["O", "8f", 0.209, 0.0813, 0.2789], ["O", "8f", 0.2173, 0.3931, 0.0629]], "relaxed_in": "r²SCAN", "starting_structure": "a measured one from the Crystallography Open Database", "slab": {"atoms": 130, "thickness_A": 20.9, "surface_cell": {"a": 4.97, "b": 16.1, "gamma": 91.2}}}, "ground_state": {"method": "r²SCAN", "program": "dft", "energy_above_hull_meV_per_atom": 0, "magnetic_order": "none"}, "run_times": {"this_property": ["The learned potential PET-OMat, first guess at the structure, which DFT may not use (26 atoms): 10 s on 4 vCPUs (Intel Xeon).", "The learned potential PET-OMat, screening and relaxations of candidate slabs, 3 runs (at most 128 atoms): from 2.1 min (1 face) to 11 min (15 faces) on 16 vCPUs, summing to 17 min.", "r²SCAN relaxation in a fixed cell, 5 runs (cell with vacuum): from 16 s (26 atoms, 16 k-points, 9 steps) to 62 s (78 atoms, 8 k-points, 9 steps) on 16 vCPUs (AMD EPYC), summing to 3.5 min.", "r²SCAN single point, 6 runs (cell with vacuum): from 13 s (26 atoms, 25 k-points) to 45 s (130 atoms, 10 k-points) on 16 vCPUs (AMD EPYC), summing to 2.6 min.", "r²SCAN single point, 4 runs (26 atoms): from 10 s (9 k-points, cell with vacuum) to 24 s (60 k-points) on 4 vCPUs (AMD EPYC), summing to 71 s.", "r²SCAN single point with band energies, 2 runs (cell with vacuum): 50 s (52 atoms, 25 k-points, bands at 38 k-points) and 2.6 min (130 atoms, 10 k-points, bands at 22 k-points) on 16 vCPUs (AMD EPYC).", "r²SCAN single point with band energies, 2 runs (26 atoms, bands at 1 k-point): 9 s (15 k-points) and 13 s (30 k-points) on 4 vCPUs (AMD EPYC).", "HSE06 single point (26 atoms, 15 k-points): 15 s on 16 vCPUs (AMD EPYC).", "HSE06 single point, 2 runs (cell with vacuum): 1.8 min (26 atoms, 9 k-points) and 40 min (78 atoms, 3 k-points) on 16 vCPUs (AMD EPYC).", "Together these used 18 vCPU-hours.", "These runs were for 3 cuts of its faces together."]}}